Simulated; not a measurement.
{"formula": "Rb3Tl2I5", "space_group": "C2/m", "property": "point defect", "of": {"defect": "Ba on Rb's site", "site": ["Rb", "4i", 0.2038, 0, 0.7958]}, "method": {"name": "r²SCAN+rVV10 supercell at one k-point, searched from several starting structures in PBEsol, corrected for its size, and set against HSE06's band edges", "program": "VASP 6.6.1, with our DFT code for the band edges and the permittivity, and pydefect 0.10.1 for the correction"}, "notes": ["Charges from +1 to −1 were calculated, in a supercell of 50 atoms whose images lie 12.4 Å apart. There, at one mean-value k-point, away from Γ, VASP relaxed eleven defect structures with PBEsol, and then, with r²SCAN+rVV10, the best at each charge that the defect held. A relaxation stops, often at its first step in the second functional, once it is predicted to gain under 4 meV more in the first or 8 meV in the second, and that gain is counted. One that runs out of steps may have up to 50 meV left. The size correction (after Kumagai and Oba) uses a static permittivity of 6.9 to 8.9 by axis. Of two sites it is on the one that is lowest at a charge of +1, by 0.03 eV in PBEsol. Its other charges were started only there, and on another site its levels may differ.", "Only the nearest neighbours are listed, so longer bonds may be left out. In such a compound of Tl, HSE06's gap may be too wide as well as too narrow, and the levels' depths err with it. The edges' error also passes into the formation energies of charged states, and of those with a shallow or localised carrier.", "The remaining notes are on the crystal's structure and ground state.", "Without spin–orbit coupling, the gap in r²SCAN+rVV10 of a halide of Tl or Pb is typically about 10% too narrow.", "With spin–orbit coupling a gap in r²SCAN+rVV10 is usually too narrow, so it needn't be nearer the real one than the gap without."], "caution": "Some of these results are doubtful; see the notes after them.", "values": {"host_band_gap_eV": 3.81, "stable_charges": [1, 0], "further_charges_may_be_stable": true, "transition_levels": [{"charges": "+1/0", "above_valence_band_eV": 3.14, "below_conduction_band_eV": 0.66, "kind": "electron localised at the defect"}], "formation_energy_with_fermi_level_at_valence_band_top_eV": {"+1": -1.71, "0": 1.43}, "formation_energy_with_fermi_level_in_mid_gap_eV": 0.19, "growth_for_these_energies": {"favours_the_defect": "most", "chemical_potentials_from_elements_at_0_K_eV": {"Ba": -3.44, "Rb": -1.97}, "in_equilibrium_with": ["the phases into which the crystal would decompose, in its place", "elemental Tl", "solid RbI from the Materials Project", "solid TlI from the Materials Project", "solid RbBa₂I₅ from the Materials Project"]}, "unpaired_electrons": {"+1": 0, "0": 1}, "capture_of_a_carrier": {"charge_before": 0, "captures": "hole", "zero_phonon_line_eV": 3.14, "relaxation_energy_eV": 1.0, "mean_phonon_energy_meV": 6, "huang_rhys_factor": 168.1, "classical_barrier_to_nonradiative_capture_eV": 1.16, "emission_peak_if_radiative_eV": 2.15, "emission_width_at_300_K_eV": 0.54}}, "structure": {"cell": {"a": 16.777, "b": 5.072, "c": 12.377, "beta": 119.38}, "sites": [["Rb", "2a", 0, 0, 0], ["Rb", "4i", 0.2038, 0, 0.7958], ["Tl", "4i", 0.4021, 0, 0.5961], ["I", "2c", 0, 0, 0.5], ["I", "4i", 0.1962, 0, 0.3111], ["I", "4i", 0.402, 0, 0.1075]], "relaxed_in": "r²SCAN+rVV10", "starting_structure": "a calculated one from the Alexandria database"}, "ground_state": {"method": "r²SCAN+rVV10", "program": "our DFT code", "energy_above_hull_meV_per_atom": 13, "magnetic_order": "none"}, "notes_on_the_results": {"notes": ["Aligned by the mean electrostatic potential, HSE06's valence-band top lies 0.22 eV below r²SCAN+rVV10's, and its conduction-band bottom 0.19 eV above r²SCAN+rVV10's, whose gap is 3.40 eV with the supercell's settings. These values leave out spin–orbit coupling, which narrows the ground state's gap by 0.44 eV. Unless it is said below, a deep level stays put while those edges move, so its depth changes by that edge's shift.", "At the level (+1/0) the electron is localised on a pair of Tl that were 4.95 Å apart. Its energy is taken from the orbital that it fills, in the distorted cell with that orbital empty, since r²SCAN would spread it out, and moves with the conduction-band bottom from r²SCAN to HSE06. It isn't known whether the defect can turn negative, since no starting structure put a second electron into the first one's distortion.", "At a charge of +1, it has 6 I at 3.44 to 3.50 Å, where Rb had 6 I at 3.58 to 3.65 Å. At a charge of 0 the defect has the localised electron. It is shared by two Tl, which close from 4.95 to 3.52 Å and hold 35% of its orbital each.", "These energies put the crystal 13 meV per atom above its competing phases of other formulas, which is within the functional's error, so it is taken as level with them, which narrows the chemical potentials' range or fixes them.", "At a charge of 0 the defect can capture a hole from the valence-band top, which frees 3.14 eV. The atoms then move, by 18.9 amu^½ Å in mass-weighted distance, and give 1.00 eV to phonons, so the emission peaks at 2.15 eV. Of that relaxation, 0.24 eV is the correction for the cell's size, mostly for the ions' polarisation beyond it. The motion and its forces are only those within the cell. By the forces that set off that motion, the phonons' mean energy is 6 meV, and so the Huang–Rhys factor is 168. That makes the band 0.18 eV wide at half its height in the cold, and 0.54 eV at 300 K. The two states' parabolas cross 1.2 eV up, which is the classical barrier to capture without light. Any error in HSE06's gap passes into these energies. Stiff modes rule the phonons' mean energy, so the Huang–Rhys factor is a lower bound. The hole is taken from its band's edge, though by this method it first traps itself in this crystal, by 0.43 eV, which would lower the zero-phonon line by as much. In our tests in GaN, this method's emission peaks were 0.15 to 0.9 eV too low.", "At a charge of −1 the extra electrons spread widely from each of the search's usual starting structures that settled in PBEsol, whose conduction band lies too low. So four distorted starting structures were relaxed again at a k-point where that band lies 0.14 eV higher. None gave a settled structure with those electrons localised in the gap. A DX centre isn't ruled out.", "By this method an electron also traps itself in the perfect crystal, by 0.31 eV, so no more than the rest of its depth binds it to the defect.", "I₂ is taken as no richer than at 1000 K and 1 bar, and all else is at 0 K. With the Fermi level less than 1.71 eV above the valence-band top its energy is below zero, so it would form until it had pushed the Fermi level back."], "on_the_method": {"known_error": "Twenty donors' levels were 0.15 eV from measured ones on average, but the seven deeper than 0.1 eV were 0.4 off and the worst 1.4; formation energies were 0.5 eV off for Schottky and Frenkel pairs, nearly all in halides, and a like calculation of neutral oxygen vacancies was 0.8 eV off."}}, "run_times": {"this_property": ["Our DFT code, r²SCAN single point, 2 runs (10 atoms): 10 s (20 k-points) and 22 s (108 k-points) on 4 vCPUs (Intel Xeon).", "Our DFT code, r²SCAN single point with band energies (10 atoms, 20 k-points, bands at 62 k-points): 12 s on 16 vCPUs (Intel Xeon).", "Our DFT code, r²SCAN single point with band energies, 2 runs (10 atoms): 16 s (54 k-points, bands at 4 k-points) and 44 s (20 k-points, bands at 44 k-points) on 4 vCPUs (Intel Xeon).", "Our DFT code, HSE06 single point with band energies (10 atoms, 16 k-points, bands at 4 k-points): 77 s on 16 vCPUs (AMD EPYC).", "Our DFT code, r²SCAN DFPT Γ-point phonons, permittivity and Born charges with their ground state (10 atoms, 20 k-points, further k-points of its own for the field's response): 71 s on 16 vCPUs (Intel Xeon).", "pydefect, finite-size charge corrections, 13 runs: 2 to 4 s each on 4 vCPUs (Intel Xeon), summing to 30 s.", "Its runs, timed or not, include those on the perfect crystal, and any on an element, but not those behind its hull of competing phases."]}}